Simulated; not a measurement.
{"film": "amorphous In–Ga–Zn oxide (In:Ga:Zn = 1:3:6)", "defect": "one added H", "series": "Added H atoms in amorphous In–Ga–Zn oxide (In:Ga:Zn = 1:3:6), from site to site", "method": "Plane-wave PAW DFT in our DFT code, at the one k-point (¼, ¼, ¼) and at the film's own fixed lattice. r²SCAN found the structures, with the middle of a smooth cutoff at 330 eV in the searches and then at 540 eV. HSE06, DD-PBE0 and HISS are single points at those structures, at 510 eV. DD-PBE0 has 1/ε∞ = 0.288 of exact exchange, by the film's calculated ε∞, and HISS is a double range-separated hybrid. An even number of electrons was relaxed without spin, and then tested for a lower magnetic state in r²SCAN, but in the hybrids only at saddles with a narrow gap. \"HSE06, relaxed\" is no single point, but has each structure converged again in HSE06. At each charge DFT relaxed starting structures about the site, and for a full shell that stayed there a learned potential proposed more. The lowest form at the site was taken, which needn't be the lowest in the cell. Where hops were searched, it then settled, step by step, into any lower minimum that it reaches with its electrons kept, either over less than 0.2 eV or, if that minimum is no hop away, by a way no higher than its lowest hop. Values are for the settled form unless they say otherwise. H was searched throughout one sphere, of radius 3.5 Å about an O, so its forms lie at different places. At +1 it's a hydroxyl. At −1 it was searched as H⁻ on metal, and separately as a hydroxyl beside two electrons that metals trap within 4.2 Å of the H, and a level takes the lower of those in each method unless it says otherwise. That second search mostly began by drawing two metals together as the O between them made way. It had no learned potential, hops or settling, so how fast its form arises is unknown, and charge 0 wasn't started from it. A hop moves an O or H by over 1.5 Å to another site, or changes what an H is bonded to. It keeps any trapped electrons at every minimum and saddle on its way, and in r²SCAN has a barrier back of at least 0.15 eV. Its barrier is r²SCAN's highest saddle over the start, with no zero-point energy or correction for images. Where it has several, those within 0.1 eV of that one were tested too, and some lower ones, as where its prefactor is large. Its rate adds the waiting time over any of them that lengthens the wait by a quarter or more in some method. An untested one may still be the slowest. A rate is along that one way, and counts no time in any minimum but the start. A hop's end may fall further. A single hop may be undone, so these aren't the activation energies of diffusion. Climbing-image nudged elastic bands (NEBs) ran towards the likeliest neighbouring minima. A saddle was sought at each hump, and any that converged was relaxed down both sides, until saddles, or NEBs with no hump, joined the two ends, or a few rounds had run. The lowest hops found are given, with each sort of end in turn. Rates are from harmonic transition-state theory with quantum modes and no thermal expansion, times Skodje and Truhlar's tunnelling factor for a parabolic barrier. A prefactor is one saddle's rate divided by exp(−barrier/kT), so it includes the zero-point energy, which the barrier leaves out. Every method's rate has r²SCAN's prefactor, in which any other mode within 15 cm⁻¹ of zero counts as 15. The modes are the whole cell's, at the lower cutoff. Structures and charges are r²SCAN's. In, Ga and Zn count as bonded to O within 2.65, 2.35 and 2.5 Å, and to H within 2.45, 2.2 and 2.25. A bond to O is broken or made if it passes that by 0.15 Å on both sides. Coordinates are in Å from the O, the vacant site, the H or the middle of two H.", "film's_making": "The film is modelled by 8 cubic, periodic and stoichiometric cells of 154 atoms, with no surface and no hydrogen of their own. A learned potential cooled each from a melt, at 10 K/ps from 1,900 to 700 K, at no pressure. r²SCAN relaxed the cells to zero pressure, though a cube keeps a shear stress of about 1 GPa, and aged them: it put a vacancy (neutral, and +2) or a proton at each O, or a hydride beside each metal atom, relaxed, undid that and relaxed again, and kept any form that was over 0.04 eV lower with no O–O or metal–metal bond. A wider search can still find lower ones. A sputtered or ALD film isn't made so, and its structure may differ.", "known_errors": "At 34 sites r²SCAN's search was repeated with twice the effort and another seed. Of their 50 lowest barriers, 37 stayed within 0.05 eV. The rest moved by a median of 24%, and three several-fold, mostly as the defect began in another form. At the full cutoff and with opposite finite differences, 12 hops' r²SCAN prefactors moved by 0.08 of a decade (root mean square; 20%), but the harmonic approximation itself wasn't tested. Converged again in cells eight times as large, in r²SCAN at the lower cutoff, 61 barriers moved by 0.10 eV (root mean square; 12% of their mean), and most where the defect rearranges the film widely. Nine more had saddles whose filled level lay over r²SCAN's conduction edge or within 0.3 eV of it, and at least four of those ionised. Even with their electrons kept at the defect, the nine fell by 25% on average (17% in HSE06 at those structures), and two by over 75%. At the same structures, 31 r²SCAN barriers differed in VASP by 0.05 eV (root mean square; 6%). Against the RPA at the same structures, 36 barriers of defects with H were on average 12% lower in r²SCAN, and 7 to 8% in HSE06 and DD-PBE0, while HISS's scattered by 12%. For 24 of bare vacancies, the root mean square difference was 5% in HSE06 and DD-PBE0, 10% in r²SCAN and 14% in HISS. ", "lab_check": "We found no measurement of single hops in a film, or of H⁻'s, so only H⁺'s long-range diffusion was tested. For H⁺ in crystalline In₂O₃, HSE06's diffusivity at 450 °C was 6 times the measured one, within our bar of 30 times, but its activation energy was 44% (0.21 eV) too high, which misses our bar of 25%. In amorphous InGaZnO₄, HSE06's diffusivity (a geometric mean of eight cells) was off from four measured ones by a factor of 12 (from the logarithms' root mean square), within the bar of 30, being about 12 times too low at 100 °C and 19 times too high at 400. Its activation energy was 54% (0.44 eV) over the slope through those four, which misses the bar of 25%, and the other methods' were 46 to 68% over. The search was widened after the first comparison, in which HSE06 had a factor of 14 and 61%. The four are from one study, by way of a later paper's figure, of films rich in H whose ratio we took to be 1:1:1, and don't lie on one line: deuterium's slope up to 200 °C is 0.89 eV, and H's from 300 °C is 1.29. In crystalline ZnO, where we set no bar as measured slopes disagree, HSE06's diffusivity at 300 °C was about 85 times two measured ones, which traps may lower. Models of films' anneals and transistors' drift that were built on like calculations have missed their tests against measurements.", "cell": {"atoms": "In7 Ga21 Zn42 O84", "side_Å": 12.48, "film's_density_g/cm³": 5.44}, "site": "cell 8, site 132, an O that was chosen at random, apart from its cell's others", "charges": [{"charge": "+1", "start": {"hydrogen_is": "a hydroxyl", "hydrogen": [{"nearest_O_Å": 0.989, "next_O_Å": 1.76, "between_those_O_Å": 2.73, "nearest_O's_metals": "Zn at 2.02 Å (4 O), Zn at 2.08 Å (4 O), In at 2.46 Å (5 O)", "Bader_charge_e": 0.59}]}, "search": "15 relaxations at neighbouring places, 26 NEBs and 31 saddles", "hops": [{"hop": "the proton moves to another O", "saddles_on_the_way": 1, "H_moves_Å": [2.67], "film's_change": {"furthest_move": "Zn by 1.93 Å", "move_over_0.5_Å": "1 Zn", "bonds_broken": "2 Zn–O", "bonds_made": "3 Zn–O"}, "saddle": {"its_unstable_mode_moves_most": "H", "hydrogen": [{"nearest_O_Å": 1.136, "next_O_Å": 1.3, "between_those_O_Å": 2.39, "nearest_O's_metals": "Ga at 1.88 Å (4 O), Zn at 2.04 Å (4 O), In at 2.21 Å (5 O)", "Bader_charge_e": 0.61}], "atoms_within_3.5_Å_of_the_moving_H_xyz": "H 0.00 0.00 0.00; O -0.62 0.66 0.69; O 0.24 -0.94 -0.87; In -2.04 -0.84 -0.11; Ga -0.26 2.34 -0.07; Zn 2.24 -0.78 -0.45; Zn 0.20 -2.67 0.44; O 1.19 2.25 -1.12; Zn 0.07 1.19 2.53; O -0.85 -2.09 1.94; O 2.83 0.71 0.69; Zn 0.20 -0.89 -2.89; O -2.99 0.69 -1.28; O 2.18 -2.64 0.35; O 0.15 3.07 1.59", "imaginary_wavenumber_cm⁻¹": 489}, "end": {"hydrogen_is": "a hydroxyl", "hydrogen": [{"nearest_O_Å": 0.976, "next_O_Å": 2.22, "between_those_O_Å": 2.92, "nearest_O's_metals": "Ga at 1.87 Å (4 O), In at 2.19 Å (5 O)", "Bader_charge_e": 0.61}]}, "end_over_the_start_eV": {"r²SCAN": 0.22, "HSE06": 0.29, "DD-PBE0": 0.31, "HISS": 0.38, "HSE06, relaxed": 0.29}, "barrier_eV": {"r²SCAN": 0.47, "HSE06": 0.48, "DD-PBE0": 0.5, "HISS": 0.55, "HSE06, relaxed": 0.48}, "barrier's_range_across_methods": {"eV": 0.08, "percent_of_their_mean": 16}, "zero-point_change_eV": -0.13, "rates": {"100 °C": {"prefactor_THz": 300.0, "log10_of_the_rate_per_second": {"r²SCAN": 8.1, "HSE06": 8.0, "DD-PBE0": 7.8, "HISS": 7.1, "HSE06, relaxed": 8.0}, "range_in_decades": 1.1, "H's_rate_over_D's": 3.2}, "250 °C": {"prefactor_THz": 110.0, "log10_of_the_rate_per_second": {"r²SCAN": 9.5, "HSE06": 9.4, "DD-PBE0": 9.3, "HISS": 8.7, "HSE06, relaxed": 9.4}, "range_in_decades": 0.8, "H's_rate_over_D's": 2.3}, "400 °C": {"prefactor_THz": 65.0, "log10_of_the_rate_per_second": {"r²SCAN": 10.3, "HSE06": 10.2, "DD-PBE0": 10.1, "HISS": 9.7, "HSE06, relaxed": 10.2}, "range_in_decades": 0.6, "H's_rate_over_D's": 2.0}}}, {"hop": "the proton moves to another O", "saddles_on_the_way": 2, "at_the_highest": "H turns on its O", "H_moves_Å": [2.96], "film's_change": {"furthest_move": "O by 0.53 Å", "move_over_0.5_Å": "1 O", "bonds_made": "1 Zn–O"}, "saddle": {"its_unstable_mode_moves_most": "H", "hydrogen": [{"nearest_O_Å": 0.958, "next_O_Å": 2.29, "between_those_O_Å": 2.78, "nearest_O's_metals": "Zn at 1.92 Å (4 O), Zn at 1.93 Å (4 O)", "Bader_charge_e": 0.51}], "atoms_within_3.5_Å_of_the_moving_H_xyz": "H 0.00 0.00 0.00; O 0.61 0.43 -0.59; O -0.93 1.51 1.45; Zn 2.28 0.21 0.34; Zn 0.15 0.14 -2.45; In -2.40 0.27 0.64; Zn 0.05 -1.95 1.74; O 1.91 -1.58 1.26; O 1.07 -2.45 -1.32; O -2.63 -1.75 0.44; O -1.57 -0.73 -2.69; Ga -0.34 3.15 0.83; O -0.88 -0.94 3.03; Zn -0.28 1.04 3.18", "imaginary_wavenumber_cm⁻¹": 506}, "end": {"hydrogen_is": "a hydroxyl", "hydrogen": [{"nearest_O_Å": 1.011, "next_O_Å": 1.63, "between_those_O_Å": 2.64, "nearest_O's_metals": "Ga at 1.89 Å (4 O), Zn at 2.08 Å (4 O), In at 2.29 Å (5 O)", "Bader_charge_e": 0.61}]}, "end_over_the_start_eV": {"r²SCAN": -0.21, "HSE06": -0.15, "DD-PBE0": -0.13, "HISS": -0.08, "HSE06, relaxed": -0.15}, "barrier_eV": {"r²SCAN": 0.75, "HSE06": 0.73, "DD-PBE0": 0.73, "HISS": 0.7, "HSE06, relaxed": 0.73}, "barrier's_range_across_methods": {"eV": 0.04, "percent_of_their_mean": 6}, "zero-point_change_eV": -0.01, "rates": {"100 °C": {"prefactor_THz": 22.0, "log10_of_the_rate_per_second": {"r²SCAN": 3.2, "HSE06": 3.4, "DD-PBE0": 3.5, "HISS": 3.8, "HSE06, relaxed": 3.5}, "range_in_decades": 0.6, "H's_rate_over_D's": 1.5}, "250 °C": {"prefactor_THz": 23.0, "log10_of_the_rate_per_second": {"r²SCAN": 6.2, "HSE06": 6.3, "DD-PBE0": 6.3, "HISS": 6.6, "HSE06, relaxed": 6.3}, "range_in_decades": 0.4, "H's_rate_over_D's": 1.4}, "400 °C": {"prefactor_THz": 24.0, "log10_of_the_rate_per_second": {"r²SCAN": 7.8, "HSE06": 7.9, "DD-PBE0": 7.9, "HISS": 8.1, "HSE06, relaxed": 7.9}, "range_in_decades": 0.3, "H's_rate_over_D's": 1.3}}}, {"hop": "the proton moves to another O", "saddles_on_the_way": 2, "H_moves_Å": [4.05], "film's_change": {"furthest_move": "Zn by 0.46 Å", "bonds_broken": "1 In–O", "bonds_made": "1 Zn–O"}, "saddle": {"its_unstable_mode_moves_most": "H", "hydrogen": [{"nearest_O_Å": 1.248, "next_O_Å": 1.25, "between_those_O_Å": 2.38, "nearest_O's_metals": "In at 2.10 Å (5 O), In at 2.21 Å (5 O), In at 2.46 Å (5 O)", "Bader_charge_e": 0.59}], "atoms_within_3.5_Å_of_the_moving_H_xyz": "H 0.00 0.00 0.00; O -1.05 -0.39 0.55; O 0.94 0.83 0.06; In -0.70 1.74 1.05; Zn 1.57 -0.28 1.65; O -0.09 0.48 -2.50; Zn 1.53 1.31 -1.79; O 1.22 -2.15 1.34; O 0.22 -2.41 -1.43; Ga 1.69 -2.51 -0.42; In -2.92 -0.89 -0.28; O 2.64 -1.12 -1.08; In -0.82 -2.63 1.53; Ga 0.07 -1.29 -2.89; O 0.69 0.38 3.29", "imaginary_wavenumber_cm⁻¹": 1315}, "end": {"hydrogen_is": "a hydroxyl", "hydrogen": [{"nearest_O_Å": 0.982, "next_O_Å": 1.92, "between_those_O_Å": 2.82, "nearest_O's_metals": "In at 2.15 Å (5 O), In at 2.15 Å (5 O)", "Bader_charge_e": 0.61}]}, "end_over_the_start_eV": {"r²SCAN": -0.42, "HSE06": -0.44, "DD-PBE0": -0.45, "HISS": -0.5, "HSE06, relaxed": -0.44}, "barrier_eV": {"r²SCAN": 0.81, "HSE06": 0.8, "DD-PBE0": 0.81, "HISS": 0.84, "HSE06, relaxed": 0.77}, "barrier's_range_across_methods": {"eV": 0.07, "percent_of_their_mean": 8}, "zero-point_change_eV": -0.12, "other_saddles_that_slow_it": [{"over_r²SCAN's_highest_eV": {"r²SCAN": -0.06, "HSE06": -0.06, "DD-PBE0": -0.08, "HISS": -0.14}, "imaginary_wavenumber_cm⁻¹": 506, "zero-point_change_eV": -0.01, "prefactor_THz": {"100 °C": 22.0, "250 °C": 23.0, "400 °C": 24.0}}], "rates": {"100 °C": {"prefactor_THz": 2100.0, "log10_of_the_rate_per_second": {"r²SCAN": 3.2, "HSE06": 3.4, "DD-PBE0": 3.5, "HISS": 3.6, "HSE06, relaxed": 3.7}, "range_in_decades": 0.5, "H's_rate_over_D's": 2.0}, "250 °C": {"prefactor_THz": 350.0, "log10_of_the_rate_per_second": {"r²SCAN": 6.0, "HSE06": 6.2, "DD-PBE0": 6.2, "HISS": 6.2, "HSE06, relaxed": 6.4}, "range_in_decades": 0.4, "H's_rate_over_D's": 1.8}, "400 °C": {"prefactor_THz": 170.0, "log10_of_the_rate_per_second": {"r²SCAN": 7.6, "HSE06": 7.7, "DD-PBE0": 7.7, "HISS": 7.7, "HSE06, relaxed": 7.9}, "range_in_decades": 0.3, "H's_rate_over_D's": 1.7}}, "notes": ["Its rates, and H's over D's (in r²SCAN), count the other saddle given too, while the barrier and the prefactor beside them are those of r²SCAN's highest alone. A height over it is from single points at both saddles, as the search left them, with spin tested only at a narrow gap. Relaxed HSE06 takes HSE06's."]}]}, {"charge": "−1", "start": {"hydrogen_is": "H on metal", "hydrogen": [{"nearest_O_Å": 2.417, "its_metals": "Zn at 1.64 Å (3 O), Zn at 1.70 Å (3 O)", "Bader_charge_e": -0.41}]}, "search": "43 relaxations at neighbouring places, 18 NEBs and 20 saddles", "ionising": "It can give electrons to the conduction band, as it becomes a hydroxyl. In r²SCAN the lowest such way found has its top 1.04 eV over the start. That is only an upper bound, and has no rate, since the band lies well over its true edge at this k-point.", "hops": [{"hop": "H moves among the metals", "saddles_on_the_way": 2, "H_moves_Å": [2.57], "film's_change": {"furthest_move": "O by 0.86 Å", "move_over_0.5_Å": "3 O and 1 Ga", "bonds_broken": "2 Ga–O", "bonds_made": "1 Ga–O"}, "saddle": {"its_unstable_mode_moves_most": "H", "hydrogen": [{"nearest_O_Å": 2.435, "its_metals": "Zn at 1.61 Å (4 O)", "Bader_charge_e": -0.45}], "atoms_within_3.5_Å_of_the_moving_H_xyz": "H 0.00 0.00 0.00; Zn 1.28 0.80 -0.58; O -1.86 -1.38 0.77; Ga -1.70 -0.01 1.99; Zn 1.58 -0.41 2.09; O 0.04 1.59 -2.14; O 1.83 1.42 1.38; O 1.86 -1.07 -1.65; Ga -0.45 -2.56 0.75; Ga 0.16 -1.56 -2.21; O 1.32 -2.25 1.21; O -1.56 1.85 1.73; O -0.22 -0.47 2.95; Zn 0.41 2.60 1.47; O -1.51 -0.85 -2.57; Ga -1.68 1.02 -2.39; O -0.33 -2.95 -1.08; Zn -2.79 -1.21 -0.93; O -2.96 0.83 -1.03", "imaginary_wavenumber_cm⁻¹": 94}, "end": {"hydrogen_is": "H on metal", "hydrogen": [{"nearest_O_Å": 2.433, "its_metals": "Zn at 1.72 Å (4 O), Ga at 1.75 Å (4 O)", "Bader_charge_e": -0.47}]}, "end_over_the_start_eV": {"r²SCAN": 0.37, "HSE06": 0.34, "DD-PBE0": 0.33, "HISS": 0.26, "HSE06, relaxed": 0.34}, "barrier_eV": {"r²SCAN": 0.57, "HSE06": 0.6, "DD-PBE0": 0.62, "HISS": 0.62, "HSE06, relaxed": 0.6}, "barrier's_range_across_methods": {"eV": 0.05, "percent_of_their_mean": 8}, "zero-point_change_eV": -0.03, "rates": {"100 °C": {"prefactor_THz": 14.0, "log10_of_the_rate_per_second": {"r²SCAN": 5.4, "HSE06": 5.1, "DD-PBE0": 4.8, "HISS": 4.8, "HSE06, relaxed": 5.0}, "range_in_decades": 0.6, "H's_rate_over_D's": 1.2}, "250 °C": {"prefactor_THz": 12.0, "log10_of_the_rate_per_second": {"r²SCAN": 7.5, "HSE06": 7.3, "DD-PBE0": 7.1, "HISS": 7.1, "HSE06, relaxed": 7.3}, "range_in_decades": 0.4, "H's_rate_over_D's": 1.1}, "400 °C": {"prefactor_THz": 11.0, "log10_of_the_rate_per_second": {"r²SCAN": 8.7, "HSE06": 8.6, "DD-PBE0": 8.4, "HISS": 8.4, "HSE06, relaxed": 8.5}, "range_in_decades": 0.3, "H's_rate_over_D's": 1.1}}}, {"hop": "from H on metal to a hydroxyl", "saddles_on_the_way": 2, "H_moves_Å": [3.68], "film's_change": {"furthest_move": "O by 0.98 Å", "move_over_0.5_Å": "1 O, 1 Ga and 2 Zn", "bonds_broken": "2 Ga–O and 2 Zn–O", "bonds_made": "2 Ga–O and 1 Zn–O"}, "saddle": {"its_unstable_mode_moves_most": "H", "hydrogen": [{"nearest_O_Å": 1.394, "next_O_Å": 2.79, "between_those_O_Å": 3.59, "nearest_O's_metals": "Ga at 1.93 Å (4 O), Zn at 2.03 Å (4 O), Zn at 2.30 Å (3 O)", "its_metals": "Zn at 1.71 Å (3 O), Zn at 1.72 Å (3 O)", "Bader_charge_e": -0.02}], "atoms_within_3.5_Å_of_the_moving_H_xyz": "H 0.00 0.00 0.00; O 0.61 0.16 1.24; Zn -0.32 -0.25 -1.66; Zn -1.18 1.23 0.28; Zn 0.19 -1.81 1.47; Ga 2.09 1.34 0.91; O 1.79 -0.09 -2.14; O 1.53 2.47 -0.44; O 2.26 -2.20 -0.07; O -3.03 0.56 0.88; O 0.20 -2.20 -2.35; O -1.66 -1.77 2.14; Ga 3.06 -0.82 -0.96; O -1.45 3.09 0.32; O -1.50 0.12 -3.15", "imaginary_wavenumber_cm⁻¹": 958}, "end": {"hydrogen_is": "a hydroxyl", "hydrogen": [{"nearest_O_Å": 0.974, "next_O_Å": 2.14, "between_those_O_Å": 2.69, "nearest_O's_metals": "Zn at 2.03 Å (4 O), Zn at 2.12 Å (3 O), Ga at 2.20 Å (5 O)", "Bader_charge_e": 0.58}], "trapped_electrons": {"of_the_highest_filled_level": "Zn with 3 O has 27% (and gains 0.63 e), Zn with 3 O has 21% (and gains 0.41 e)", "closest_of_those_metals": "Zn–Zn at 2.36 Å, against 2.94 in the perfect film"}}, "end_over_the_start_eV": {"r²SCAN": -0.14, "HSE06": -0.15, "DD-PBE0": -0.11, "HISS": -0.03, "HSE06, relaxed": -0.15}, "barrier_eV": {"r²SCAN": 1.01, "HSE06": 1.08, "DD-PBE0": 1.12, "HISS": 1.18, "HSE06, relaxed": 1.08}, "barrier's_range_across_methods": {"eV": 0.17, "percent_of_their_mean": 15}, "zero-point_change_eV": -0.06, "rates": {"100 °C": {"prefactor_THz": 100.0, "log10_of_the_rate_per_second": {"r²SCAN": 0.3, "HSE06": -0.6, "DD-PBE0": -1.1, "HISS": -2.0, "HSE06, relaxed": -0.5}, "range_in_decades": 2.3, "H's_rate_over_D's": 2.6}, "250 °C": {"prefactor_THz": 54.0, "log10_of_the_rate_per_second": {"r²SCAN": 4.0, "HSE06": 3.3, "DD-PBE0": 2.9, "HISS": 2.3, "HSE06, relaxed": 3.4}, "range_in_decades": 1.6, "H's_rate_over_D's": 1.9}, "400 °C": {"prefactor_THz": 41.0, "log10_of_the_rate_per_second": {"r²SCAN": 6.0, "HSE06": 5.5, "DD-PBE0": 5.2, "HISS": 4.8, "HSE06, relaxed": 5.6}, "range_in_decades": 1.3, "H's_rate_over_D's": 1.7}}, "notes": ["At the end, in r²SCAN, the highest filled level lies over the conduction edge or within 0.3 eV of it, so in a larger cell the band may take its electrons."]}]}], "note_on_the_runs": "A run of rough relaxations has up to four, with the time of all and the steps of the longest.", "run_times": ["rough r²SCAN relaxations of a search, in our DFT code, 16 runs (155 atoms): 100 to 398 s each on 8 vCPUs (AMD EPYC, Intel Xeon).", "rough r²SCAN bands, with their saddles and descents, in our DFT code, 44 runs (155 atoms): 69 to 1,806 s each on 8 vCPUs (AMD EPYC, Intel Xeon).", "r²SCAN saddle search and single point, in our DFT code, 6 runs (155 atoms): 171 to 272 s each on 8 vCPUs (AMD EPYC, Intel Xeon).", "single points in HSE06, DD-PBE0, HISS, with the search for lower states, in our DFT code, 10 runs (155 atoms): 34 to 42 s each on one H200.", "HSE06 saddle search and single point, in our DFT code, 5 runs (155 atoms): 22 to 54 s each on one H200.", "r²SCAN relaxation and single point, in our DFT code, 5 runs (155 atoms): 124 to 167 s each on 8 vCPUs (AMD EPYC).", "HSE06 relaxation and single point, in our DFT code, 5 runs (155 atoms): 18 to 20 s each on one H200.", "the whole cell's rough r²SCAN force constants, by finite differences, in our DFT code, 7 runs (155 atoms): 133 to 152 s each on one H200.", "single points in r²SCAN, HSE06, DD-PBE0, HISS, with the search for lower states, in our DFT code, 2 runs (155 atoms): 43 to 48 s each on one H100."]}